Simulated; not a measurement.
{"material": "amorphous Ge₀.₆Al₀.₄O₁.₈ on Si", "family": "amorphous insulators on silicon, germanium and other cubic channels", "design": {"channel": "Si", "host": "Ge", "guest": "Al", "share": 0.4, "nitrogen": 0}, "what": "one periodic stack of amorphous Ge₀.₆Al₀.₄O₁.₈ and Si(001), with two interfaces", "formula": "Al18Ge27O97Si88", "method": "A stack is periodic, with two abrupt interfaces on Si(001), and has no native oxide, interlayer, hydrogen or fixed charge. The insulator has just enough extra anions to take the electrons of the faces' cut bonds. The insulator was melted and quenched between the faces by the learned potential PET-MAD, with every mass set to 25 u, under restraints that keep the channel whole, its back bonds free of anions, the anions apart and the film unpolarised. Then r²SCAN relaxed it for up to about eight steps at one k-point, with the channel's inner planes held, and lined up the two sides by the potentials at their atoms. The insulator's edges are medians over 6 cells of the glass alone, which PET-MAD quenched and r²SCAN relaxed. They are from PBE0 with 1/ε∞ of exact exchange, in one snapshot of PET-MAD's zero-point and 300 K vibrations. The channel's edges are HSE06's at r²SCAN's lattice, with the valence edge raised as spin–orbit coupling raises r²SCAN's. The code is our DFT code, but for the channel's lattice and spin–orbit shift and the glass's ε∞, which are VASP's.", "check_against_measurements": {"summary": "This method failed its check, against internal photoemission from one group on 12 channels and photoemission from seven groups on silicon. Between channels, a change in the insulator's conduction edge over the channel's valence edge was 0.68 eV off (root mean square), where 0.5 was allowed and predicting no change gives 0.70. A change of insulator was 0.69 eV off for electrons, against 0.64, and 0.87 for holes, against 0.92. Without silica, both were about twice as far off as predicting no change. Against internal photoemission, the conduction edges of insulators other than silica lay 0.5 eV too low on silicon, on average, and 0.5 eV too high on germanium. Barriers for holes were 0.7 eV too high on average, and Al₂O₃'s and HfO₂'s on silicon 0.9 to 2.3 eV too high. Nine of the alloy channels weren't compared, SiGe among them. The channel's gap, which the barrier for electrons subtracts, is unchecked, as are the density, the permittivity and the bonds.", "properties": {}}, "caveats": ["The potential feels no long-range field, and it sets where the ions near the interface end up, and so the interface's dipole. Melting eight pairs again in r²SCAN moved their mean barriers by up to 0.7 eV, and the standard errors leave that out.", "A stack has a gap if r²SCAN gives it over 0.3 eV at its one k-point. The others are averaged in, and the mean is unsound if they are the majority.", "By our own rule, a cell is partly crystallised if its cations' strongest Bragg peak is over half a perfect crystal's. Glassy ones have 0.15 to 0.4 of it, and some lie between.", "The hybrid's gaps of these glasses can miss those of real films by about 2 eV either way. Silica's is 9.9 eV against a measured 8.9 (Afanas'ev and Stesmans, 2000)."], "this_stack": {"electron_barrier_ev": null, "hole_barrier_ev": null, "r2scan_gap_at_one_k_point_ev": 0.039}, "mean_of_all_stacks": {"electron_barrier_ev": null, "hole_barrier_ev": null, "percent_with_a_gap": 10.0}, "partly_crystallised": false, "strongest_bragg_peak_of_the_cations": 0.205, "mean_atom_of_the_channel_faces": {"bonds_to_insulator_anions": 2.125, "bonds_to_insulator_cations": 0.125, "bonds_along_the_face": 0.0, "share_with_under_four_bonds": 0.0}, "largest_force_left_ev_angstrom": 0.061, "quench_ps": 13.8, "structure_from_learned_potential": {"lattice_angstrom": [[10.88, 0.0, 0.0], [0.0, 10.88, 0.0], [0.0, 0.0, 32.261]], "sites_fractional": [["Si", 0.0234, 0.0142, 0.4224], ["Si", 0.2207, 0.234, 0.4205], ["Si", 0.9668, 0.48, 0.4216], ["Si", 0.2815, 0.7753, 0.4206], ["Si", 0.4788, 0.9963, 0.4189], ["Si", 0.7688, 0.2587, 0.4268], ["Si", 0.5184, 0.5321, 0.4223], ["Si", 0.7288, 0.7427, 0.4177], ["Si", 0.1172, 0.3795, 0.3798], ["Si", 0.3698, 0.136, 0.3779], ["Si", 0.1256, 0.8719, 0.3799], ["Si", 0.374, 0.6237, 0.3782], ["Si", 0.6218, 0.3716, 0.3848], ["Si", 0.8746, 0.1206, 0.3817], ["Si", 0.6242, 0.8866, 0.3775], ["Si", 0.87, 0.6262, 0.3782], ["Si", 0.9968, 0.2489, 0.3379], ["Si", 0.2497, 0.0002, 0.3373], ["Si", 1.0, 0.7486, 0.3378], ["Si", 0.2472, 0.4988, 0.3378], ["Si", 0.5017, 0.2547, 0.3382], ["Si", 0.7531, 0.0034, 0.3368], ["Si", 0.5002, 0.7526, 0.3369], ["Si", 0.7456, 0.4954, 0.3383], ["Si", 0.125, 0.125, 0.2951], ["Si", 0.375, 0.375, 0.2951], ["Si", 0.125, 0.625, 0.2951], ["Si", 0.375, 0.875, 0.2951], ["Si", 0.625, 0.125, 0.2951], ["Si", 0.875, 0.375, 0.2951], ["Si", 0.625, 0.625, 0.2951], ["Si", 0.875, 0.875, 0.2951], ["Si", 0.0, 0.0, 0.2529], ["Si", 0.25, 0.25, 0.2529], ["Si", 0.0, 0.5, 0.2529], ["Si", 0.25, 0.75, 0.2529], ["Si", 0.5, 0.0, 0.2529], ["Si", 0.75, 0.25, 0.2529], ["Si", 0.5, 0.5, 0.2529], ["Si", 0.75, 0.75, 0.2529], ["Si", 0.125, 0.375, 0.2108], ["Si", 0.375, 0.125, 0.2108], ["Si", 0.125, 0.875, 0.2108], ["Si", 0.375, 0.625, 0.2108], ["Si", 0.625, 0.375, 0.2108], ["Si", 0.875, 0.125, 0.2108], ["Si", 0.625, 0.875, 0.2108], ["Si", 0.875, 0.625, 0.2108], ["Si", 0.0, 0.25, 0.1686], ["Si", 0.25, 0.0, 0.1686], ["Si", 0.0, 0.75, 0.1686], ["Si", 0.25, 0.5, 0.1686], ["Si", 0.5, 0.25, 0.1686], ["Si", 0.75, 0.0, 0.1686], ["Si", 0.5, 0.75, 0.1686], ["Si", 0.75, 0.5, 0.1686], ["Si", 0.125, 0.125, 0.1265], ["Si", 0.375, 0.375, 0.1265], ["Si", 0.125, 0.625, 0.1265], ["Si", 0.375, 0.875, 0.1265], ["Si", 0.625, 0.125, 0.1265], ["Si", 0.875, 0.375, 0.1265], ["Si", 0.625, 0.625, 0.1265], ["Si", 0.875, 0.875, 0.1265], ["Si", 0.008, 0.9958, 0.0807], ["Si", 0.2476, 0.2515, 0.0814], ["Si", 0.9989, 0.4906, 0.0803], ["Si", 0.2556, 0.7498, 0.0812], ["Si", 0.4921, 0.0053, 0.0867], ["Si", 0.7533, 0.2515, 0.0834], ["Si", 0.5007, 0.4984, 0.0826], ["Si", 0.7479, 0.7541, 0.0853], ["Si", 0.1213, 0.3624, 0.0331], ["Si", 0.3774, 0.1253, 0.0421], ["Si", 0.1498, 0.8841, 0.0338], ["Si", 0.3793, 0.6193, 0.0384], ["Si", 0.6263, 0.3739, 0.04], ["Si", 0.8722, 0.1192, 0.0416], ["Si", 0.6087, 0.8746, 0.0471], ["Si", 0.8813, 0.6405, 0.0424], ["Si", 0.0034, 0.2055, 0.9915], ["Si", 0.2671, 0.9245, 0.9678], ["Si", 0.0366, 0.7233, 0.001], ["Si", 0.2384, 0.5123, 0.9938], ["Si", 0.5294, 0.2184, 0.9997], ["Si", 0.7212, 0.006, 0.0057], ["Si", 0.4968, 0.7601, 0.9969], ["Si", 0.7416, 0.4765, 0.9861], ["O", 0.5088, 0.4656, 0.8911], ["O", 0.3388, 0.5573, 0.629], ["O", 0.2745, 0.8632, 0.7137], ["O", 0.3232, 0.0533, 0.9477], ["O", 0.1247, 0.1229, 0.4302], ["O", 0.4977, 0.2922, 0.9588], ["O", 0.0536, 0.5054, 0.8244], ["O", 0.8646, 0.3926, 0.9855], ["O", 0.771, 0.3144, 0.8865], ["O", 0.5329, 0.6216, 0.8268], ["O", 0.9449, 0.2287, 0.9413], ["Ge", 0.1512, 0.2089, 0.7482], ["Ge", 0.807, 0.8337, 0.5785], ["O", 0.3069, 0.226, 0.7405], ["O", 0.8896, 0.3771, 0.7016], ["Ge", 0.3824, 0.7652, 0.5112], ["O", 0.3099, 0.6718, 0.5479], ["Ge", 0.7959, 0.1885, 0.8533], ["O", 0.7236, 0.0574, 0.8751], ["O", 0.8706, 0.3672, 0.4282], ["O", 0.1801, 0.862, 0.9322], ["O", 0.6299, 0.1127, 0.9864], ["O", 0.7637, 0.6006, 0.6917], ["O", 0.1352, 0.6204, 0.9838], ["O", 0.7036, 0.1539, 0.6251], ["Ge", 0.1705, 0.4029, 0.8106], ["O", 0.9567, 0.9509, 0.9058], ["Al", 0.4621, 0.4849, 0.8382], ["O", 0.9867, 0.4692, 0.9083], ["O", 0.1169, 0.5268, 0.5884], ["O", 0.2663, 0.2814, 0.6217], ["O", 0.0116, 0.3004, 0.6139], ["Ge", 0.512, 0.7713, 0.8155], ["Al", 0.7687, 0.8726, 0.788], ["O", 0.7875, 0.6195, 0.999], ["O", 0.4622, 0.5133, 0.4673], ["O", 0.0819, 0.2218, 0.6967], ["O", 0.5968, 0.0895, 0.5419], ["O", 0.7997, 0.5476, 0.854], ["O", 0.1189, 0.6953, 0.6612], ["Ge", 0.0398, 0.3954, 0.5696], ["Al", 0.0265, 0.4407, 0.7155], ["O", 0.7399, 0.695, 0.5665], ["O", 0.134, 0.4473, 0.6719], ["O", 0.0706, 0.0768, 0.7664], ["O", 0.4943, 0.276, 0.5996], ["O", 0.4774, 0.7613, 0.6025], ["O", 0.6221, 0.6393, 0.4225], ["O", 0.5975, 0.3946, 0.8262], ["Ge", 0.6508, 0.3011, 0.6106], ["O", 0.6573, 0.4052, 0.7381], ["Ge", 0.1789, 0.5692, 0.6354], ["Al", 0.8915, 0.8575, 0.494], ["O", 0.785, 0.7182, 0.7723], ["O", 0.4814, 0.0116, 0.7193], ["O", 0.6872, 0.9065, 0.6076], ["Al", 0.0225, 0.0986, 0.9195], ["O", 0.9561, 0.724, 0.515], ["O", 0.5289, 0.2998, 0.5016], ["Al", 0.6423, 0.645, 0.5283], ["O", 0.7263, 0.4819, 0.9347], ["Ge", 0.4151, 0.6232, 0.5865], ["Ge", 0.6249, 0.0444, 0.5966], ["Ge", 0.4515, 0.1692, 0.7273], ["O", 0.1179, 0.3783, 0.7563], ["O", 0.9171, 0.8062, 0.7013], ["Ge", 0.1447, 0.6842, 0.7495], ["Ge", 0.9541, 0.5565, 0.8656], ["Al", 0.678, 0.4582, 0.8793], ["O", 0.4934, 0.0369, 0.4663], ["O", 0.8758, 0.8873, 0.8315], ["O", 0.8274, 0.9317, 0.5366], ["O", 0.7747, 0.917, 0.9703], ["O", 0.9148, 0.463, 0.5465], ["Al", 0.028, 0.8315, 0.8264], ["Ge", 0.3071, 0.1193, 0.8984], ["Ge", 0.2301, 0.9518, 0.6699], ["Ge", 0.3921, 0.9103, 0.7481], ["O", 0.7223, 0.314, 0.561], ["O", 0.6845, 0.4164, 0.6452], ["Al", 0.873, 0.3733, 0.9301], ["O", 0.3369, 0.0008, 0.7893], ["O", 0.4635, 0.0354, 0.6111], ["Ge", 0.853, 0.6808, 0.7269], ["Al", 0.388, 0.8918, 0.5951], ["O", 0.0696, 0.9502, 0.682], ["Al", 0.0375, 0.8102, 0.9175], ["O", 0.0531, 0.8126, 0.7715], ["O", 0.6304, 0.8783, 0.8158], ["O", 0.4568, 0.7735, 0.7633], ["O", 0.2658, 0.2942, 0.4631], ["O", 0.2751, 0.7574, 0.4706], ["O", 0.3835, 0.8165, 0.8466], ["Al", 0.4439, 0.0563, 0.5168], ["Ge", 0.7466, 0.4402, 0.6945], ["O", 0.3011, 0.463, 0.9518], ["Ge", 0.3158, 0.9607, 0.8424], ["O", 0.5278, 0.5412, 0.5546], ["O", 0.3155, 0.459, 0.8177], ["O", 0.9347, 0.8207, 0.6097], ["O", 0.3893, 0.839, 0.9733], ["Al", 0.4124, 0.3786, 0.9251], ["O", 0.2493, 0.8885, 0.6214], ["O", 0.32, 0.4126, 0.5362], ["O", 0.1395, 0.9465, 0.8369], ["O", 0.3194, 0.1434, 0.5306], ["O", 0.9846, 0.9548, 0.465], ["O", 0.1661, 0.2394, 0.8116], ["Ge", 0.2518, 0.2813, 0.5181], ["Al", 0.0058, 0.8115, 0.6555], ["Ge", 0.6608, 0.2341, 0.519], ["O", 0.0245, 0.7187, 0.8687], ["O", 0.9997, 0.5307, 0.4667], ["O", 0.0978, 0.2931, 0.5326], ["O", 0.9984, 0.5936, 0.734], ["O", 0.1472, 0.1298, 0.8865], ["O", 0.3822, 0.8831, 0.4158], ["O", 0.8404, 0.9717, 0.7545], ["Al", 0.0867, 0.1084, 0.8312], ["O", 0.7427, 0.5624, 0.4956], ["Al", 0.9852, 0.9452, 0.7354], ["O", 0.538, 0.2044, 0.7706], ["Ge", 0.3987, 0.1917, 0.636], ["O", 0.0797, 0.0869, 0.9716], ["O", 0.5365, 0.7424, 0.5023], ["Al", 0.4614, 0.4392, 0.5149], ["Ge", 0.8988, 0.5778, 0.5087], ["Ge", 0.1306, 0.2878, 0.6501], ["O", 0.7473, 0.2057, 0.4741], ["O", 0.7626, 0.7829, 0.9017], ["Ge", 0.6474, 0.314, 0.7826], ["O", 0.9488, 0.1457, 0.856], ["O", 0.3542, 0.2672, 0.8904], ["O", 0.9511, 0.7473, 0.9581], ["O", 0.7746, 0.2314, 0.8015], ["Al", 0.7574, 0.7605, 0.9567], ["O", 0.6003, 0.7188, 0.9641], ["O", 0.4893, 0.2366, 0.6796], ["O", 0.7821, 0.8081, 0.4574], ["O", 0.3881, 0.913, 0.5387], ["Ge", 0.8073, 0.9208, 0.8816], ["O", 0.2915, 0.0979, 0.668]]}, "structure_after_r2scan": {"lattice_angstrom": [[10.88, 0.0, 0.0], [0.0, 10.88, 0.0], [0.0, 0.0, 32.261]], "sites_fractional": [["Si", 0.0225, 0.0149, 0.4237], ["Si", 0.2187, 0.232, 0.4215], ["Si", 0.9663, 0.4809, 0.4227], ["Si", 0.2806, 0.7759, 0.4218], ["Si", 0.4783, 0.9967, 0.4205], ["Si", 0.7697, 0.2613, 0.4266], ["Si", 0.5183, 0.5325, 0.4232], ["Si", 0.7272, 0.7428, 0.4192], ["Si", 0.1174, 0.38, 0.3811], ["Si", 0.3682, 0.1339, 0.379], ["Si", 0.1255, 0.873, 0.3812], ["Si", 0.3737, 0.6257, 0.3793], ["Si", 0.621, 0.3723, 0.3854], ["Si", 0.8747, 0.1212, 0.3825], ["Si", 0.6229, 0.887, 0.3789], ["Si", 0.8697, 0.6273, 0.3795], ["Si", 0.9971, 0.2494, 0.3385], ["Si", 0.2494, 0.999, 0.3377], ["Si", 0.0004, 0.7488, 0.3383], ["Si", 0.2477, 0.4994, 0.3383], ["Si", 0.5009, 0.2532, 0.3387], ["Si", 0.7523, 0.003, 0.3374], ["Si", 0.5001, 0.7532, 0.3376], ["Si", 0.7461, 0.4958, 0.3389], ["Si", 0.125, 0.125, 0.2951], ["Si", 0.375, 0.375, 0.2951], ["Si", 0.125, 0.625, 0.2951], ["Si", 0.375, 0.875, 0.2951], ["Si", 0.625, 0.125, 0.2951], ["Si", 0.875, 0.375, 0.2951], ["Si", 0.625, 0.625, 0.2951], ["Si", 0.875, 0.875, 0.2951], ["Si", 0.0, 0.0, 0.2529], ["Si", 0.25, 0.25, 0.2529], ["Si", 0.0, 0.5, 0.2529], ["Si", 0.25, 0.75, 0.2529], ["Si", 0.5, 0.0, 0.2529], ["Si", 0.75, 0.25, 0.2529], ["Si", 0.5, 0.5, 0.2529], ["Si", 0.75, 0.75, 0.2529], ["Si", 0.125, 0.375, 0.2108], ["Si", 0.375, 0.125, 0.2108], ["Si", 0.125, 0.875, 0.2108], ["Si", 0.375, 0.625, 0.2108], ["Si", 0.625, 0.375, 0.2108], ["Si", 0.875, 0.125, 0.2108], ["Si", 0.625, 0.875, 0.2108], ["Si", 0.875, 0.625, 0.2108], ["Si", 0.0, 0.25, 0.1686], ["Si", 0.25, 0.0, 0.1686], ["Si", 0.0, 0.75, 0.1686], ["Si", 0.25, 0.5, 0.1686], ["Si", 0.5, 0.25, 0.1686], ["Si", 0.75, 0.0, 0.1686], ["Si", 0.5, 0.75, 0.1686], ["Si", 0.75, 0.5, 0.1686], ["Si", 0.125, 0.125, 0.1265], ["Si", 0.375, 0.375, 0.1265], ["Si", 0.125, 0.625, 0.1265], ["Si", 0.375, 0.875, 0.1265], ["Si", 0.625, 0.125, 0.1265], ["Si", 0.875, 0.375, 0.1265], ["Si", 0.625, 0.625, 0.1265], ["Si", 0.875, 0.875, 0.1265], ["Si", 0.0093, 0.9947, 0.0813], ["Si", 0.2473, 0.2509, 0.0819], ["Si", 0.0, 0.4889, 0.0806], ["Si", 0.2569, 0.7479, 0.0814], ["Si", 0.4935, 0.003, 0.0871], ["Si", 0.7553, 0.2493, 0.0844], ["Si", 0.5016, 0.4972, 0.0835], ["Si", 0.7487, 0.7531, 0.0862], ["Si", 0.122, 0.3605, 0.0335], ["Si", 0.3795, 0.1266, 0.0433], ["Si", 0.1494, 0.882, 0.0346], ["Si", 0.3808, 0.616, 0.039], ["Si", 0.6285, 0.3728, 0.0422], ["Si", 0.8737, 0.1172, 0.0425], ["Si", 0.6109, 0.8724, 0.048], ["Si", 0.8829, 0.6401, 0.0443], ["Si", 0.0059, 0.204, 0.9938], ["Si", 0.268, 0.9203, 0.9702], ["Si", 0.0378, 0.7201, 0.0027], ["Si", 0.24, 0.5087, 0.9954], ["Si", 0.5332, 0.2179, 0.002], ["Si", 0.7237, 0.0041, 0.0075], ["Si", 0.4988, 0.7571, 0.9992], ["Si", 0.744, 0.4742, 0.9891], ["O", 0.5115, 0.4595, 0.8926], ["O", 0.3413, 0.5621, 0.6306], ["O", 0.2752, 0.8632, 0.7148], ["O", 0.3259, 0.049, 0.9496], ["O", 0.1232, 0.1228, 0.4342], ["O", 0.5006, 0.2928, 0.9613], ["O", 0.0533, 0.4992, 0.8267], ["O", 0.868, 0.3919, 0.9882], ["O", 0.7718, 0.3109, 0.8891], ["O", 0.5354, 0.6169, 0.8293], ["O", 0.9463, 0.2275, 0.9435], ["Ge", 0.1578, 0.2064, 0.7496], ["Ge", 0.8061, 0.8288, 0.5791], ["O", 0.3153, 0.2189, 0.7466], ["O", 0.8953, 0.3726, 0.7048], ["Ge", 0.3754, 0.7648, 0.5103], ["O", 0.3069, 0.679, 0.5506], ["Ge", 0.7992, 0.1873, 0.8551], ["O", 0.7274, 0.0542, 0.876], ["O", 0.8707, 0.3692, 0.4327], ["O", 0.1835, 0.8595, 0.9333], ["O", 0.6324, 0.1115, 0.9886], ["O", 0.7673, 0.5954, 0.6937], ["O", 0.1368, 0.6175, 0.9858], ["O", 0.7009, 0.1502, 0.6265], ["Ge", 0.1718, 0.3997, 0.8126], ["O", 0.9596, 0.9489, 0.9077], ["Al", 0.4651, 0.4789, 0.8397], ["O", 0.987, 0.469, 0.9109], ["O", 0.1156, 0.5288, 0.591], ["O", 0.2676, 0.2723, 0.6233], ["O", 0.0115, 0.3066, 0.6163], ["Ge", 0.5129, 0.7657, 0.8171], ["Al", 0.7715, 0.8698, 0.7893], ["O", 0.7887, 0.6178, 0.001], ["O", 0.4631, 0.5121, 0.4687], ["O", 0.0914, 0.2231, 0.6982], ["O", 0.5962, 0.0884, 0.543], ["O", 0.8001, 0.544, 0.8567], ["O", 0.1209, 0.6956, 0.6645], ["Ge", 0.0401, 0.3976, 0.5706], ["Al", 0.0327, 0.4377, 0.7172], ["O", 0.7288, 0.6951, 0.5686], ["O", 0.1408, 0.4483, 0.6739], ["O", 0.0743, 0.0758, 0.7675], ["O", 0.4961, 0.2809, 0.6023], ["O", 0.4727, 0.7672, 0.6052], ["O", 0.622, 0.639, 0.4261], ["O", 0.5985, 0.3881, 0.8271], ["Ge", 0.6545, 0.2978, 0.6105], ["O", 0.6634, 0.403, 0.7396], ["Ge", 0.1822, 0.571, 0.6369], ["Al", 0.8877, 0.8582, 0.4951], ["O", 0.7927, 0.7159, 0.7739], ["O", 0.4894, 0.0041, 0.7224], ["O", 0.6917, 0.9055, 0.6104], ["Al", 0.0243, 0.0979, 0.9215], ["O", 0.9465, 0.725, 0.5194], ["O", 0.5264, 0.2986, 0.5055], ["Al", 0.6394, 0.6448, 0.5281], ["O", 0.7271, 0.4777, 0.9375], ["Ge", 0.4164, 0.6285, 0.5872], ["Ge", 0.6269, 0.0401, 0.5965], ["Ge", 0.4559, 0.1621, 0.7282], ["O", 0.1251, 0.3762, 0.758], ["O", 0.9199, 0.804, 0.7028], ["Ge", 0.1516, 0.6879, 0.7443], ["Ge", 0.9551, 0.5536, 0.8675], ["Al", 0.6796, 0.4546, 0.8822], ["O", 0.5006, 0.0485, 0.4668], ["O", 0.8793, 0.8842, 0.8329], ["O", 0.826, 0.9323, 0.5388], ["O", 0.7775, 0.9156, 0.9717], ["O", 0.9148, 0.4671, 0.5489], ["Al", 0.031, 0.8266, 0.8264], ["Ge", 0.3094, 0.1127, 0.9001], ["Ge", 0.2317, 0.9533, 0.6708], ["Ge", 0.3946, 0.9048, 0.7493], ["O", 0.7268, 0.3074, 0.5615], ["O", 0.6941, 0.4097, 0.6461], ["Al", 0.8742, 0.372, 0.9329], ["O", 0.3406, 0.9946, 0.7911], ["O", 0.4632, 0.0356, 0.6117], ["Ge", 0.8576, 0.6768, 0.728], ["Al", 0.3828, 0.8946, 0.5938], ["O", 0.0713, 0.9496, 0.6835], ["Al", 0.0408, 0.8075, 0.919], ["O", 0.0593, 0.8113, 0.7716], ["O", 0.6312, 0.8722, 0.816], ["O", 0.4508, 0.7654, 0.7659], ["O", 0.2659, 0.2929, 0.4644], ["O", 0.2641, 0.7444, 0.4717], ["O", 0.3881, 0.8131, 0.8498], ["Al", 0.4429, 0.0592, 0.5164], ["Ge", 0.7527, 0.4346, 0.6955], ["O", 0.302, 0.46, 0.9529], ["Ge", 0.3176, 0.9554, 0.8438], ["O", 0.5247, 0.5424, 0.5559], ["O", 0.3154, 0.4576, 0.8213], ["O", 0.9323, 0.8133, 0.6113], ["O", 0.3906, 0.8369, 0.9763], ["Al", 0.4141, 0.3746, 0.9271], ["O", 0.2456, 0.8931, 0.6219], ["O", 0.3172, 0.4123, 0.5377], ["O", 0.1417, 0.9427, 0.8384], ["O", 0.3194, 0.1439, 0.5333], ["O", 0.9809, 0.9542, 0.4662], ["O", 0.1668, 0.2368, 0.814], ["Ge", 0.2511, 0.2801, 0.5188], ["Al", 0.0062, 0.8119, 0.6564], ["Ge", 0.6617, 0.232, 0.5186], ["O", 0.0261, 0.7159, 0.8697], ["O", 0.0004, 0.5344, 0.4681], ["O", 0.0985, 0.2903, 0.5358], ["O", 0.0019, 0.5903, 0.7353], ["O", 0.15, 0.1258, 0.8885], ["O", 0.3837, 0.8826, 0.4266], ["O", 0.8444, 0.9701, 0.7567], ["Al", 0.0893, 0.1056, 0.8335], ["O", 0.7411, 0.557, 0.498], ["Al", 0.9879, 0.9441, 0.7366], ["O", 0.5486, 0.1959, 0.7707], ["Ge", 0.4041, 0.1885, 0.637], ["O", 0.0828, 0.0865, 0.9734], ["O", 0.5304, 0.7417, 0.5042], ["Al", 0.4583, 0.4393, 0.516], ["Ge", 0.8975, 0.5773, 0.509], ["Ge", 0.1329, 0.2901, 0.6509], ["O", 0.7468, 0.2041, 0.474], ["O", 0.7637, 0.7816, 0.9032], ["Ge", 0.6519, 0.3101, 0.7834], ["O", 0.9522, 0.1444, 0.8589], ["O", 0.3606, 0.2594, 0.8925], ["O", 0.954, 0.7442, 0.9593], ["O", 0.781, 0.2329, 0.8036], ["Al", 0.7578, 0.7597, 0.9584], ["O", 0.6018, 0.7163, 0.9659], ["O", 0.4917, 0.2337, 0.6815], ["O", 0.7762, 0.8029, 0.4609], ["O", 0.3849, 0.9145, 0.5378], ["Ge", 0.8118, 0.918, 0.8831], ["O", 0.3029, 0.0942, 0.6727]]}, "definitions": "The barrier for holes is the channel's valence edge less the insulator's, and that for electrons is the insulator's conduction edge less the channel's. By our own rule, the glass's valence edge passes over one filled level for every 20 anions, which in oxides usually puts it 0.2 to 0.7 eV under the highest, and with nitrogen can put it further. Its conduction edge passes over up to as many empty levels that are spread over fewer than ten atoms.", "notes_on_the_results": {"why_null": "Most of this design's stacks have no gap, so charge can cross their interfaces and pin the line-up. The mean barriers are left null, as are those of each stack with no gap."}, "run_times": ["r²SCAN and HSE06 on the channel's crystal in our DFT code (8 atoms): 26 s on 16 vCPUs (Intel Xeon).", "melt, quench and vibrations of the glass with PET-MAD, 6 runs (112 atoms): 2,410 to 2,509 s each on 4 vCPUs (AMD EPYC).", "r²SCAN relaxation of the glass in our DFT code, 6 runs (112 atoms): 117 to 485 s each on 16 vCPUs (AMD EPYC, Intel Xeon).", "levels of the glass in our DFT code, once with HSE06 and twice with dielectric-dependent PBE0, 6 runs (112 atoms): 287 to 1,444 s each on 16 vCPUs (AMD EPYC, Intel Xeon).", "melt and quench of the insulator on the channel with PET-MAD, 10 runs (230 atoms): 515 to 1,377 s each on 16 vCPUs (AMD EPYC, Intel Xeon).", "r²SCAN relaxation of the stack in our DFT code, 10 runs (230 atoms): 91 to 261 s each on 16 vCPUs (AMD EPYC, Intel Xeon)."]}